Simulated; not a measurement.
{"formula": "Ca6PS4", "space_group": "Cmcm", "property": "relaxed structure and formation energy", "method": {"name": "r²SCAN", "program": "dft", "known_error": "On compounds other than oxides and halides in our tests, it missed measured formation enthalpies by 0.06 eV per atom and volumes by 1.6% on average. Its competing phases and elements may have used any of our builds. Put on one zero, their energies agreed within 0.13 meV per atom in nine of ten, but about one magnetic run in fifty ended in another state."}, "notes": ["A learned potential took the relaxation's first steps, and DFT finished it. No distortion of lower symmetry was looked for, except any that an order of spins or orbitals brings, so the crystal may be unstable against one.", "The hull is built from a list of measured and predicted phases of these elements, in the same method. Most of those were relaxed by a learned potential and then loosely by DFT, which in a few left the potential's cell as it was.", "A label such as Ca1 counts that element's sites, in the structure's order.", "The formation energy is relative to fcc Ca, black P (measured enthalpies usually start from red P or else from white P, which lies higher) and orthorhombic S₈.", "Our list of phases has no other structure of this formula, so none was compared.", "r²SCAN can give a metal moments that are too large, or that the real one lacks, and can choose the wrong order."], "caution": "Some of these results are doubtful; see the notes after them.", "values": {"formation_energy_eV_per_atom": -2.043, "energy_above_hull_meV_per_atom": 53, "cohesive_energy_eV_per_atom": 4.56, "band_gap_eV": 0.0, "states_at_fermi_level_per_eV_per_atom": 0.04, "unenhanced_sommerfeld_coefficient_mJ_per_K2_per_mol_of_atoms": 0.1, "density_g_per_cm3": 2.47, "volume_Å3_per_atom": 24.44, "magnetic_order": "ferromagnetic", "kind_of_order_is_decided_in_this_method": false, "net_moment_μB_per_formula_unit": 0.99, "dimensions_of_bonding": 3, "is_polar": false, "nearest_neighbours_Å": {"Ca–S": 2.79, "Ca–P": 2.9}, "neighbours": {"Ca1": "6 S (2 at 2.79 and 4 at 2.86 Å) [CaS₆ octahedron]", "Ca2": "2 S at 2.80 Å and 2 P at 2.90 Å [CaS₂P₂, with angles of 88, 108 and 130°]", "Ca3": "5 S (2 at 2.79, 2 at 2.83 and 1 at 2.87 Å) and 1 P at 3.64 Å [CaS₅P octahedron, uneven bonds]", "Ca4": "3 S (1 at 2.80 and 2 at 2.87 Å) and 2 P at 3.00 Å [CaS₃P₂ square pyramid]", "P": "8 Ca (2 at 2.90, 4 at 3.00 and 2 at 3.64 Å)", "S1 and S2": "6 Ca at 2.79 to 2.87 Å"}, "shortest_distances_of_other_pairs_Å": {"Ca–Ca": 3.29}, "lowest_mixture_of_other_formulas": [{"formula": "CaS", "space_group": "Fm-3m", "share_of_atoms": 0.727, "formation_energy_eV_per_atom": -2.461, "structure_is_from": "the Materials Project"}, {"formula": "Ca5P3", "space_group": "P6_3/mcm", "share_of_atoms": 0.242, "formation_energy_eV_per_atom": -1.267, "structure_is_by_analogy": true}, {"formula": "Ca", "share_of_atoms": 0.03}], "energy_above_that_mixture_meV_per_atom": 53}, "structure": {"cell": {"a": 4.035, "b": 13.181, "c": 20.225}, "sites": [["Ca", "4a", 0, 0, 0], ["Ca", "4c", 0, 0.1817, 0.25], ["Ca", "8f", 0, 0.2735, 0.5859], ["Ca", "8f", 0, 0.4532, 0.1687], ["P", "4c", 0, 0.8396, 0.25], ["S", "8f", 0, 0.0924, 0.1243], ["S", "8f", 0, 0.3621, 0.0437]], "relaxed_in": "r²SCAN", "before_relaxation": {"source": "a calculated one from the Alexandria database", "space_group": "Cmcm", "cell": {"a": 4.042, "b": 13.219, "c": 20.293}, "sites": [["Ca", "4a", 0, 0, 0], ["Ca", "4c", 0, 0.1848, 0.25], ["Ca", "8f", 0, 0.2739, 0.5853], ["Ca", "8f", 0, 0.453, 0.1679], ["P", "4c", 0, 0.8411, 0.25], ["S", "8f", 0, 0.0926, 0.1252], ["S", "8f", 0, 0.3622, 0.0437]]}}, "notes_on_the_results": {"notes": ["The states at the Fermi level are averaged over about 0.1 eV. Its bands overlap so little that this average may be what gives it most of them, so they and the Sommerfeld coefficient are only rough.", "Through its 0 to 2 P and 2 to 6 S, each Ca shares edges with 6 to 12 Ca, and corners with 6 to 12 Ca (Ca–S/P–Ca 88 to 179°).", "The magnetic order is undecided, since a rougher run with opposed spins, which are slight within the atomic spheres, ended near or below parallel spins and wasn't followed up.", "It has no gap, as the valence and conduction bands overlap, by at least 0.07 eV.", "Its bands, in r²SCAN, touch or overlap only slightly, and that functional can close a real gap."]}, "run_times": {"relaxation_and_ground_state": ["The learned potential PET-MAD, first guess at the structure, which DFT may not use (22 atoms): 9 s on 4 vCPUs (Intel Xeon).", "r²SCAN single point (22 atoms, 24 k-points, spin-polarised): 46 s on 4 vCPUs (Intel Xeon).", "r²SCAN single point, 11 runs: from 6 s (22 atoms, 96 k-points, light settings) to 27 s (44 atoms, 48 k-points, spin-polarised, light settings) on 16 vCPUs, summing to 2.8 min.", "r²SCAN relaxation, 2 runs (22 atoms, 80 k-points): 16 s (6 steps) and 63 s (spin-polarised, 5 steps) on 16 vCPUs.", "r²SCAN single point with band energies, 2 runs (22 atoms, 160 k-points, spin-polarised): 19 s (bands at 4 k-points) and 38 s (bands at 112 k-points) on 16 vCPUs (AMD EPYC).", "Together these used 85 vCPU-minutes."]}}